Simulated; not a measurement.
{"formula": "La5Rh2O12", "space_group": "C2/m", "property": "effective masses", "method": {"name": "r²SCAN without spin–orbit coupling or phonons, as the bare bands' conductivity masses, averaged over each edge's carriers at 300 K", "program": "The DFT code and BoltzTraP2 26.3.1"}, "notes": ["A carrier's mass is the harmonic mean over directions.", "The distance to the next band is the least at one k-point, among the states within 0.1 eV of the edge.", "The masses are averaged over magnetic domains.", "The moments are held in their order, which a real crystal may have lost at 300 K. Another order, even of nearly the same energy, can halve or double a heavy mass.", "Values are capped at 50 mₑ. A heavier mass is only rough, and the interpolation's noise can make it far too light.", "The remaining notes are on the crystal's structure and ground state.", "r²SCAN can choose the wrong magnetic order, or give one to a crystal that really has none."], "caution": "Some of these results are doubtful; see the notes after them.", "values": {"electron_mass_mₑ": 34, "electron_masses_by_direction_mₑ": {"at 4° from a": 19, "along b": 41, "at 4° from the normal to the ab plane": "over 50"}, "electron_density_of_states_mass_mₑ": 18, "effective_density_of_conduction_states_at_300_K_per_cm3": 1.9e+21, "distance_to_the_next_conduction_band_of_its_spin_eV": 0.0, "hole_mass_mₑ": 9.4, "hole_masses_by_direction_mₑ": {"at 2° from a": 6.2, "along b": 9.2, "at 2° from the normal to the ab plane": 21}, "hole_density_of_states_mass_mₑ": 6.1, "effective_density_of_valence_states_at_300_K_per_cm3": 3.7e+20, "distance_to_the_next_valence_band_of_its_spin_eV": 0.32}, "structure": {"cell": {"a": 12.885, "b": 6.112, "c": 7.705, "beta": 107.15}, "sites": [["La", "2a", 0, 0, 0], ["La", "4i", 0.3083, 0, 0.1437], ["La", "4i", 0.3067, 0, 0.6647], ["Rh", "4h", 0, 0.2453, 0.5], ["O", "4i", 0.0004, 0, 0.6668], ["O", "4i", 0.4989, 0, 0.6691], ["O", "8j", 0.1542, 0.2481, 0.0783], ["O", "8j", 0.1581, 0.2617, 0.5783]], "relaxed_in": "r²SCAN", "starting_structure": "a calculated one from the Alexandria database"}, "ground_state": {"method": "r²SCAN", "program": "dft", "energy_above_hull_meV_per_atom": 0, "magnetic_order": "antiferromagnetic"}, "notes_on_the_results": {"notes": ["Electrons: 19.0 mₑ at 4° from a, 40.9 along b and 97 at 4° from the normal to the ab plane, with a harmonic mean of 34.3. Their density-of-states mass, with all bands and valleys, is 17.9 mₑ. At the edge's own wavevector, the next band of its spin lies 0.04 eV higher. Among the states within 0.1 eV of the edge, that vertical distance falls to zero.", "HSE06 puts a band edge in another valley, so the masses may differ from these.", "The gap of these bands, 0.29 eV, is well under HSE06's, 0.67, but HSE06 can overstate the gaps of such compounds, so either may be the nearer.", "The real crystal may be a metal, without these band edges.", "The magnetic cell is twice as large as the crystal's primitive cell. That folds the bands, so the next band can be the same one, brought from another wavevector.", "The remaining notes are on the crystal's structure and ground state.", "Without a U, the gap in r²SCAN of a compound with moments on an open d shell can be several times too narrow.", "The ground state leaves out spin–orbit coupling, which is strong on Rh, and can change or remove the moments, and with them the order and any gap."], "on_the_method": {"known_error": "We have no test on magnets or on bands as narrow as its electrons' and holes', whose masses depend strongly on the functional, and whose real carriers often hop as small polarons."}}, "run_times": {"this_property": ["r²SCAN single point with band energies, 5 runs (38 atoms, 192 k-points, spin-polarised): from 1.8 min (bands at 1 k-point) to 4.9 min (bands at 320 k-points) on 16 vCPUs (AMD EPYC), summing to 18 min.", "BoltzTraP2, band interpolation and Boltzmann transport (38 atoms, 10 bands, 261 irreducible k-points): 4 s on 4 vCPUs (AMD EPYC).", "Together these used 4.9 vCPU-hours."]}}